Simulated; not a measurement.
{"material": "amorphous Si₄₇Te₅₃", "family": "selector and phase-change alloys", "design": {"base": "Te", "second": "Si", "second_percent": 47, "third": null, "third_percent": 0, "fourth": null, "fourth_percent": 0}, "nominal_atomic_percent": {"Si": 47.0, "Te": 53.0}, "method": "One cell of this glass, which learned potentials quenched from the melt and DFT then relaxed. One cell's values scatter about the glass's. The melts were cooled under a load, which was chosen to bring six trial glasses near their measured densities. So fast a quench leaves more disorder than a real glass has, and the composition may really crystallise or unmix. VASP then calculated the cells in r²SCAN+rVV10 at one k-point, without spin. A cell counts as relaxed if no force is over 0.15 eV/Å. A learned potential proposes how the ions follow a strain or a field, and directions in which it slides are pinned. That can leave one cell's modulus a fifth too high. The moduli are Voigt's averages, an upper bound. Neighbours are counted within 0.4 Å of the sum of their covalent radii but not across four-membered rings, and their means are over the atoms. The mean bond length averages each kind of bond's median. The formation energy is from the elements' crystals and molecules, whose runs had their own cutoff and k-meshes, with no correction. The electrons' responses are plain r²SCAN's. The spectrum is of independent electrons on a finer mesh, with the empty bands raised by HSE06's shift. Tauc's line is fitted where α is 100,000 to 400,000 per cm. The index is at 1550 nm, from that spectrum alone. The index leaves out the defects' absorption, below the Tauc gap or under 0.25 eV in r²SCAN. A nearly gapless cell's index can be a fifth from the others'.", "check_against_measurements": {"summary": "Against measurements on chalcogenide films and glasses, this method's mean error, and its root-mean-square error in a change, were: density 3% low and 4% (32 cases, and 1 with no value); Young's modulus 14% low and 20% (32 cases); index 7% high and 11% (18 cases); dielectric constant κ 4% high and 24% (8 cases, and 2 with no value); Tauc gap 22% low and 29% (27 cases). Over amorphous materials of all sorts, they were 1% high and 2% for 50 bond lengths, and 1% high and 13% for 53 coordination numbers. Between like materials the Tauc gap did no better than predicting no change. There were too few cases to judge dielectric constant κ. No formation energy or thermal conductivity was compared.", "properties": {"density": {"bar": "met", "least_change_taken_as_resolved": "10%"}, "Young's modulus": {"bar": "missed, with an error in a change of 20%, against a bar of 13% and 44% for predicting no change", "least_change_taken_as_resolved": "22%"}, "refractive index": {"bar": "missed, with an error in a change of 11%, against a bar of 3.5% and 22% for predicting no change", "least_change_taken_as_resolved": "13%"}, "mean bond length": {"bar": "missed, with an error in a change of 2.7% among films, against a bar of 2% and 22% for predicting no change", "least_change_taken_as_resolved": "4%"}, "mean coordination number": {"bar": "missed, with an error in a change of 13% (15% among films), against a bar of 10% and 69% for predicting no change", "least_change_taken_as_resolved": "17%"}}, "failed": {"Tauc gap, between like materials": "an error in a change of 29%, against a bar of 9% and 24% for predicting no change"}}, "atoms_in_the_cell": {"Si": 47, "Te": 53}, "density_g_per_cm3": 4.097, "youngs_modulus_gpa": 23.748, "mean_coordination": 2.96, "mean_bond_length_angstrom": 2.497, "formation_energy_ev_per_atom": 0.049, "static_dielectric_constant": 11.135, "refractive_index": 3.074, "tauc_gap_ev": 1.12, "bulk_modulus_gpa": 17.015, "shear_modulus_gpa": 9.369, "electronic_dielectric_constant": 8.689, "hse06_gap_between_levels_at_gamma_ev": 0.974, "failures": [], "structure_from_the_learned_potential": {"cubic_cell_side_angstrom": 14.872, "positions_angstrom": {"Si": [[9.809, 10.751, 0.168], [11.445, 1.112, 14.175], [10.292, 5.039, 6.888], [2.629, 8.214, 4.447], [2.972, 11.218, 10.816], [14.457, 4.65, 5.285], [10.308, 7.252, 9.795], [8.7, 12.614, 7.131], [1.117, 7.041, 3.139], [12.814, 0.412, 10.864], [5.535, 3.803, 1.39], [14.284, 13.402, 11.041], [8.469, 9.962, 13.205], [2.91, 10.838, 0.017], [11.087, 12.712, 4.26], [7.168, 12.985, 3.876], [4.53, 5.048, 6.746], [11.721, 14.603, 2.994], [1.08, 1.515, 9.279], [9.067, 11.572, 3.84], [2.107, 10.82, 8.569], [3.663, 13.052, 0.093], [9.864, 5.16, 10.732], [2.283, 5.022, 2.944], [8.26, 5.413, 12.45], [0.85, 4.585, 7.273], [14.53, 12.132, 2.027], [4.328, 13.376, 2.378], [1.297, 10.444, 1.726], [0.248, 13.116, 13.252], [10.754, 3.897, 3.649], [11.768, 14.115, 0.68], [9.169, 4.08, 8.791], [2.413, 8.119, 6.786], [0.88, 5.083, 10.938], [6.883, 4.638, 8.843], [0.59, 14.206, 2.798], [2.68, 6.015, 7.763], [1.302, 14.123, 9.754], [2.095, 14.508, 13.865], [9.799, 9.974, 11.237], [13.422, 12.568, 0.008], [4.181, 5.088, 4.386], [8.362, 3.894, 14.401], [10.786, 1.62, 10.959], [6.097, 10.553, 13.213], [10.423, 2.931, 0.422]], "Te": [[0.936, 0.921, 0.908], [11.843, 4.75, 1.537], [6.41, 14.823, 2.312], [5.942, 13.008, 13.802], [9.055, 9.572, 2.289], [1.856, 2.712, 11.314], [1.801, 2.227, 6.964], [6.343, 2.351, 14.341], [5.325, 2.927, 3.744], [2.081, 10.606, 4.111], [11.762, 3.894, 11.789], [11.127, 13.355, 6.709], [14.061, 5.148, 9.045], [13.837, 6.938, 4.493], [11.758, 8.384, 11.474], [0.363, 9.143, 7.861], [12.164, 3.393, 5.826], [13.009, 11.098, 3.786], [8.508, 10.351, 6.007], [7.07, 14.21, 6.063], [9.82, 1.607, 2.793], [5.134, 9.906, 10.928], [14.793, 5.937, 12.973], [3.474, 13.671, 11.015], [9.404, 13.181, 0.704], [3.302, 4.79, 0.642], [5.368, 11.321, 3.429], [10.696, 12.124, 10.284], [8.86, 5.127, 4.79], [7.598, 5.284, 1.532], [13.514, 1.382, 8.679], [4.773, 9.14, 0.006], [9.422, 0.538, 12.751], [8.397, 7.539, 13.952], [13.6, 11.185, 10.23], [4.986, 7.457, 3.789], [11.259, 7.259, 7.435], [5.323, 2.915, 7.843], [7.985, 12.782, 9.517], [0.515, 8.156, 0.985], [1.451, 13.019, 7.519], [8.262, 8.739, 9.652], [4.17, 9.811, 7.467], [0.626, 3.216, 3.48], [6.52, 6.568, 7.225], [2.725, 14.294, 4.139], [13.717, 1.47, 13.019], [6.085, 5.015, 11.232], [9.461, 1.587, 8.797], [2.837, 6.524, 10.205], [13.739, 0.31, 4.417], [12.226, 10.376, 14.345], [1.296, 10.647, 12.805]]}}, "structure_relaxed_by_dft": {"cubic_cell_side_angstrom": 14.852, "positions_angstrom": {"Si": [[9.757, 10.682, 0.175], [11.454, 1.081, 14.141], [10.318, 5.036, 6.91], [2.643, 8.209, 4.409], [2.929, 11.168, 10.83], [14.394, 4.716, 5.289], [10.325, 7.239, 9.796], [8.742, 12.641, 7.112], [1.111, 7.062, 3.117], [12.837, 0.361, 10.849], [5.506, 3.788, 1.408], [14.293, 13.357, 11.03], [8.425, 9.906, 13.187], [2.916, 10.866, 0.033], [11.098, 12.718, 4.233], [7.219, 13.022, 3.839], [4.459, 5.015, 6.74], [11.719, 14.589, 2.958], [1.081, 1.519, 9.264], [9.078, 11.593, 3.81], [2.051, 10.767, 8.59], [3.623, 13.072, 0.107], [9.902, 5.147, 10.713], [2.262, 5.026, 2.992], [8.293, 5.382, 12.405], [0.782, 4.599, 7.289], [14.521, 12.153, 1.975], [4.33, 13.377, 2.361], [1.31, 10.465, 1.725], [0.272, 13.106, 13.229], [10.776, 3.911, 3.639], [11.739, 14.058, 0.659], [9.188, 4.073, 8.788], [2.35, 8.093, 6.726], [0.838, 5.082, 10.959], [6.91, 4.64, 8.819], [0.582, 14.216, 2.748], [2.608, 6.014, 7.721], [1.304, 14.106, 9.744], [2.099, 14.537, 13.848], [9.787, 9.988, 11.252], [13.399, 12.53, 14.814], [4.179, 5.067, 4.382], [8.374, 3.863, 14.355], [10.818, 1.59, 10.918], [6.066, 10.525, 13.209], [10.438, 2.906, 0.385]], "Te": [[0.945, 1.001, 0.93], [11.846, 4.743, 1.505], [6.427, 14.812, 2.249], [5.898, 12.983, 13.745], [9.049, 9.535, 2.322], [1.826, 2.727, 11.309], [1.798, 2.249, 6.948], [6.286, 2.394, 14.29], [5.354, 2.902, 3.773], [2.066, 10.591, 4.117], [11.792, 3.877, 11.794], [11.207, 13.251, 6.715], [13.977, 5.099, 9.077], [13.785, 6.986, 4.44], [11.724, 8.354, 11.533], [0.298, 9.137, 7.784], [12.149, 3.39, 5.819], [13.021, 11.107, 3.738], [8.43, 10.392, 5.968], [7.261, 14.35, 5.979], [9.813, 1.647, 2.752], [5.067, 9.816, 10.947], [14.73, 5.85, 13.037], [3.472, 13.621, 10.989], [9.378, 13.119, 0.675], [3.283, 4.764, 0.68], [5.381, 11.377, 3.526], [10.715, 12.121, 10.274], [8.869, 5.079, 4.818], [7.602, 5.223, 1.546], [13.484, 1.384, 8.671], [4.769, 9.146, 0.066], [9.406, 0.557, 12.712], [8.379, 7.469, 13.944], [13.612, 11.121, 10.268], [5.012, 7.424, 3.802], [11.246, 7.276, 7.411], [5.309, 2.917, 7.889], [7.991, 12.782, 9.493], [0.579, 8.153, 0.945], [1.445, 12.973, 7.526], [8.285, 8.716, 9.639], [4.114, 9.751, 7.462], [0.571, 3.239, 3.503], [6.453, 6.545, 7.173], [2.697, 14.252, 4.116], [13.726, 1.465, 13.002], [6.115, 4.949, 11.227], [9.407, 1.579, 8.798], [2.731, 6.576, 10.165], [13.718, 0.312, 4.414], [12.187, 10.343, 14.342], [1.266, 10.61, 12.825]]}}, "run_times": ["melt and quench on a learned NEP in LAMMPS, and an anneal on PET-MAD-S 1.6, 6 runs (100 atoms): 819 to 846 s each on 4 vCPUs (AMD EPYC).", "r²SCAN+rVV10 relaxation in VASP, 6 runs (100 atoms): 345 to 950 s each on 16 vCPUs (AMD EPYC, Intel Xeon).", "r²SCAN response to a field in VASP, 4 runs (100 atoms): 1,319 to 2,575 s each on 16 vCPUs (AMD EPYC).", "r²SCAN+rVV10 force constants in VASP, 4 runs (100 atoms): 460 to 742 s each on 16 vCPUs (AMD EPYC).", "r²SCAN+rVV10 elastic constants in VASP, 6 runs (100 atoms): 591 to 1,138 s each on 16 vCPUs (AMD EPYC).", "HSE06 levels in VASP, 4 runs (100 atoms): 125 to 269 s each on 16 vCPUs (AMD EPYC, Intel Xeon).", "r²SCAN optical spectrum in VASP, 4 runs (100 atoms): 526 to 951 s each on 16 vCPUs (AMD EPYC, Intel Xeon)."]}